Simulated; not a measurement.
{"formula": "Cs3KMg2Cl8", "space_group": "P-3m1", "property": "effective masses", "method": {"name": "r²SCAN+rVV10 without spin–orbit coupling or phonons, as the bare bands' conductivity masses, averaged over each edge's carriers at 300 K", "program": "The DFT code and BoltzTraP2 26.3.1", "known_error": "We have no test on bands as narrow as its holes', whose masses depend strongly on the functional, and whose real carriers often hop as small polarons, while in our tests the electrons' masses of 12 semiconductors were 8% off HSE06's."}, "notes": ["A carrier's mass is the harmonic mean over directions.", "The distance to the next band is the least at one k-point, among the states within 0.1 eV of the edge.", "A density-of-states mass gives the effective density of states at 300 K, and can lie under the conductivity mass where a band isn't parabolic.", "Values are capped at 50 mₑ. A heavier mass is only rough, and the interpolation's noise can make it far too light.", "The remaining notes are on the crystal's structure and ground state.", "The gap of a halide in r²SCAN+rVV10 is typically 25 to 35% too narrow, by our tests."], "values": {"electron_mass_mₑ": 0.44, "electron_density_of_states_mass_mₑ": 0.43, "effective_density_of_conduction_states_at_300_K_per_cm3": 7.1e+18, "conduction_bottom_at": "Γ", "distance_to_the_next_conduction_band_eV": 1.31, "hole_mass_mₑ": "over 50", "hole_masses_by_direction_mₑ": {"in the ab plane": "over 50", "along c": "over 50"}, "hole_density_of_states_mass_mₑ": 26, "effective_density_of_valence_states_at_300_K_per_cm3": 3.2e+21, "valence_top_at": "K", "distance_to_the_next_valence_band_eV": 0.0}, "structure": {"cell": {"a": 7.461, "c": 9.711}, "sites": [["Cs", "1a", 0, 0, 0], ["Cs", "2d", "1/3", "2/3", 0.3779], ["K", "1b", 0, 0, 0.5], ["Mg", "2d", "1/3", "2/3", 0.8051], ["Cl", "2d", "1/3", "2/3", 0.0399], ["Cl", "6i", 0.1708, 0.8292, 0.7005]], "relaxed_in": "r²SCAN+rVV10", "starting_structure": "a calculated one from the Alexandria database"}, "ground_state": {"method": "r²SCAN+rVV10", "program": "dft", "energy_above_hull_meV_per_atom": 62, "magnetic_order": "none"}, "notes_on_the_results": {"notes": ["The valence band comes within 0.02 eV of its top at Γ too.", "Holes, whose edge lies at K: 56 mₑ in the ab plane and 62 along c, with a harmonic mean of 58. Their band comes within 0.02 eV of that edge at Γ, where the gap counts as direct. Their density-of-states mass, with all bands and valleys, is 25.5 mₑ. At the edge's own wavevector, the next band lies 0.14 eV lower. Among the states within 0.1 eV of the edge, that vertical distance falls to zero."]}, "run_times": {"this_property": ["r²SCAN+rVV10 single point with band energies, 5 runs (14 atoms, 18 k-points): from 10 s (bands at 24 k-points) to 29 s (bands at 320 k-points) on 16 vCPUs (Intel Xeon), summing to 94 s.", "r²SCAN+rVV10 single point with band energies (14 atoms, 18 k-points, bands at 1 k-point): 18 s on 4 vCPUs (Intel Xeon).", "BoltzTraP2, band interpolation and Boltzmann transport (14 atoms, 12 bands, 176 irreducible k-points): 6 s on 4 vCPUs (AMD EPYC).", "Together these used 27 vCPU-minutes."]}}